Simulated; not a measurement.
{"formula": "SrLaPd5Ge2", "space_group": "P4/mmm", "property": "orbital make-up of the electronic states", "method": {"name": "r²SCAN, with Löwdin's projections of the states", "program": "our DFT code", "known_error": "In our tests on 61 crystals, our DFT code and VASP agreed within 0.05 eV on a centre and 1 point on a share nine times in ten, but another choice of orbitals often changes a share by 10 to 60% of itself, and typically moves a centre by 0.1 eV, or by 0.3 for an early metal's d and 0.7 for a metal's p."}, "notes": ["Our DFT code projects the states on free atoms' orbitals, made orthogonal by Löwdin's method, and our own script averages over energy, so counts and shares are approximate.", "A shell's centre is the mean energy of the middle 80% of its filled states, over all its element's atoms, and its marks are the means around their 10% and 90% points. Its count includes its share of the bonds, so a formally empty shell has one too.", "Energies are from the Fermi level, and states are counted down to −12 eV, or −17 for La 5d, Ge 4s and Ge 4p. A shell may have gaps between its marks, so its centre is a mean and needn't be a level. Weight in a distant band can pull a mark far out, and the centre too.", "Densities of states are of both spins, and are converged to about 5%, except beside narrow peaks and in dips. Those at the Fermi level are averaged over about 0.1 eV, so beside a steep edge they take in its tail.", "The rest of the states lies in shells that aren't named, such as most elements' outer s, or in no orbital, as between the atoms. Most metals' empty p shells aren't projected on, so their neighbours' counts and shares take in part of that weight.", "The empty d shell of Sr is projected on for the shares, and not for the counts.", "The d shells of Sr and La are wide enough to take in part of the neighbours' states, so their weight in the filled states and at the Fermi level can be too high.", "The f shell of La is empty in the free atom, so its count is mixed in from other states, and its weight in the filled states and at the Fermi level depends much on the projection."], "structure": {"cell": {"a": 4.44, "c": 8.808}, "sites": [["Sr", "1a", 0, 0, 0], ["La", "1b", 0, 0, 0.5], ["Pd", "1c", 0.5, 0.5, 0], ["Pd", "4i", 0, 0.5, 0.2306], ["Ge", "2h", 0.5, 0.5, 0.3517]], "relaxed_in": "r²SCAN", "starting_structure": "a calculated one from the Alexandria database"}, "values": {"filled_shells": {"La 5d": {"electrons_per_atom": 1.9, "centre_eV": -2.8, "lower_mark_eV": -7.2, "upper_mark_eV": -0.2}, "La 4f": {"electrons_per_atom": 0.2, "centre_eV": -2.16, "lower_mark_eV": -4.7, "upper_mark_eV": -0.2}, "Pd 4d": {"electrons_per_atom": 9.4, "centre_eV": -2.97, "lower_mark_eV": -4.4, "upper_mark_eV": -1.6}, "Ge 4s": {"electrons_per_atom": 1.3, "centre_eV": -9.22, "lower_mark_eV": -10.4, "upper_mark_eV": -4.4}, "Ge 4p": {"electrons_per_atom": 2.9, "centre_eV": -3.25, "lower_mark_eV": -5.6, "upper_mark_eV": -0.4}}, "states_at_the_fermi_level_per_eV_per_atom": 0.61, "mean_states_per_eV_per_atom_in_ranges_from_the_fermi_level": {"−1.5 to 0 eV": 0.48, "−0.3 to 0 eV": 0.52, "0 to 0.3 eV": 0.52, "0 to 1.5 eV": 0.37}, "shares_at_the_fermi_level_percent": {"Pd 4d": 28, "Ge 4p": 26, "La 5d": 18, "Sr 4d": 6, "Ge 4s": 2, "La 4f": 2, "the rest": 19}, "states_at_the_fermi_level_per_eV_per_atom_of_its_element": {"Sr 4d": 0.33, "La 5d": 1.02, "La 4f": 0.085, "Pd 4d": 0.31, "Ge 4s": 0.057, "Ge 4p": 0.71}}, "ground_state": {"method": "r²SCAN", "program": "our DFT code", "energy_above_hull_meV_per_atom": 78, "magnetic_order": "none"}, "notes_on_the_results": {"notes": ["Within 1.5 eV of the Fermi level the density of states, per eV and atom and averaged over about 0.1 eV, is highest (1.16) at the lower end of that range. Within 1.5 eV of the Fermi level it is lowest (0.19) at +0.55 eV."]}, "run_times": {"this_property": ["Our DFT code, r²SCAN single point with density of states, 2 runs (9 atoms, 256 k-points, 1,800-point k-mesh for the density of states): 17 to 22 s each on 16 vCPUs (AMD EPYC).", "Of these, the runs added for the analysis of the shells (methods run: r²SCAN) used 4.5 vCPU-minutes.", "Of these, the runs added for the analysis of the Fermi level (methods run: r²SCAN) used 5.9 vCPU-minutes.", "A calculation may also rest on runs that weren't added for it."]}}